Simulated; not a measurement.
{"formula": "Fe3B4", "space_group": "Immm", "property": "altermagnetism and spin splitting", "method": {"name": "r²SCAN", "program": "dft", "known_error": "Its classing of a given order agreed with a second analysis for all 137 antiferromagnets in our tests, so it is as sure as the calculated order and structure."}, "notes": ["In the calculated order, spins are opposed in all of the Fe2–Fe2 pairs at 2.66 Å and in none of the Fe1–Fe2 pairs at 2.76 Å. An element's sites are numbered as they come in the structure. The real crystal's pattern can be another.", "The remaining notes are on the crystal's structure and ground state.", "r²SCAN puts the magnetic metals Cr, Fe and Co too low in energy beside many of their compounds, so one that has been made can seem unstable, most of all where that element is among its competing phases.", "r²SCAN can give a metal moments that are too large, or that the real one lacks, and can choose the wrong order."], "structure": {"cell": {"a": 2.909, "b": 2.94, "c": 12.666}, "sites": [["Fe", "2a", 0, 0, 0], ["Fe", "4j", 0.5, 0, 0.316], ["B", "4i", 0, 0, 0.4323], ["B", "4j", 0.5, 0, 0.147]], "relaxed_in": "r²SCAN", "starting_structure": "a calculated one from the Alexandria database"}, "values": {"is_altermagnet": false, "largest_spin_moment_within_a_sphere_μB": 1.82}, "ground_state": {"method": "r²SCAN", "program": "dft", "energy_above_hull_meV_per_atom": 72, "magnetic_order": "antiferromagnetic"}, "notes_on_the_results": {"notes": ["It isn't an altermagnet, since a translation takes one spin's atoms to the other's, which makes the two spins' bands the same at every k-point. None of the orders that were searched is one."]}}